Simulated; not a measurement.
{"formula": "Ag3AuZn2", "space_group": "C2/m", "property": "plasma frequency and Fermi velocity", "method": {"name": "r²SCAN", "program": "The DFT code and BoltzTraP2 26.3.1", "known_error": "In our tests on 28 metals, its plasma frequencies missed the measured ones by 13% in the median and were mostly too high, most of all in the magnets Fe and FeSn, at 1.7 and 2.6 times the measured."}, "notes": ["BoltzTraP2 interpolated the bands from 4228 irreducible k-points. The sums over the Fermi surface are at 300 K, without spin–orbit coupling. The plasma frequency is Drude's, unscreened. All electrons are taken to have one mean free path λ, which isn't calculated. Correlations that make electrons heavier are left out."], "values": {"plasma_frequency_eV": 7.22, "rms_fermi_velocity_1e5_m_per_s": 10.9, "resistivity_times_mean_free_path_1e-16_ohm_m2": 10.7, "lowest_plasma_frequency_eV": 6.35, "highest_plasma_frequency_eV": 8.08, "resistivity_times_mean_free_path_along_best_axis_1e-16_ohm_m2": 8.84, "resistivity_times_mean_free_path_along_worst_axis_1e-16_ohm_m2": 13.5}, "structure": {"cell": {"a": 18.422, "b": 4.543, "c": 4.904, "beta": 103.69}, "sites": [["Ag", "4i", 0.0393, 0, 0.2798], ["Ag", "4i", 0.2863, 0, 0.9238], ["Ag", "4i", 0.368, 0, 0.5104], ["Au", "4i", 0.1244, 0, 0.8444], ["Zn", "4i", 0.2049, 0, 0.3891], ["Zn", "4i", 0.4441, 0, 0.1015]], "relaxed_in": "r²SCAN", "starting_structure": "a calculated one from the Alexandria database"}, "ground_state": {"method": "r²SCAN", "program": "dft", "energy_above_hull_meV_per_atom": 55, "magnetic_order": "none"}, "notes_on_the_results": {"notes": ["The plasma frequency is 8.08 eV along b, 7.12 at 18° from c and 6.35 at 18° from the normal to the bc plane, with a root mean square of 7.22. On their own k-mesh, these sums have 0.28 states per eV and atom at the Fermi level.", "The resistivity times λ is 8.84 × 10⁻¹⁶ Ω m² along b, 10.6 at 15° from c and 13.5 at 15° from the normal to the bc plane, with a harmonic mean of 10.7.", "The remaining notes are on the crystal's structure and ground state.", "The crystal's relaxation began in space group P-1 with 12 atoms in the primitive cell, and ended within 0.03 Å of the higher symmetry of space group C2/m."]}, "run_times": {"this_property": ["r²SCAN single point with band energies, 13 runs (12 atoms, 256 k-points): from 21 s (bands at 320 k-points) to 60 s (bands at 705 k-points) on 16 vCPUs, summing to 9.9 min.", "BoltzTraP2, band interpolation and Boltzmann transport, 3 runs (12 atoms, 8 bands): from 26 s (530 irreducible k-points) to 33 s (1,442 irreducible k-points) on 4 vCPUs (AMD EPYC), summing to 89 s.", "BoltzTraP2, band interpolation and Boltzmann transport (12 atoms, 8 bands, 4,228 irreducible k-points): 42 s on 32 vCPUs (AMD EPYC).", "Together these used 3.1 vCPU-hours."]}}